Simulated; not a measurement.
{"formula": "Mg3In2I8", "space_group": "C2/m", "property": "electric field gradients and quadrupole couplings", "method": {"name": "r²SCAN+rVV10", "program": "dft", "known_error": "In our tests on 74 crystals, 83 quadrupole couplings of various elements lay typically 10% from the measured ones, and within 25% four times in five, though small ones can be far off."}, "notes": ["The gradients are for atoms at rest. Vzz is the tensor's principal value of largest size. A coupling is the size of eQVzz/h, for the isotope's tabulated quadrupole moment Q (Stone, IAEA, INDC(NDS)-0833, 2021). A site's number counts its element's sites in the structure's order.", "Spin–orbit coupling is left out, which can move the gradients at and beside In and I. In our tests it moved some heavy elements' by next to nothing, and Bi's in Bi₂Se₃ by over half.", "The remaining notes are on the crystal's structure and ground state.", "The gap of a halide in r²SCAN+rVV10 is typically 25 to 35% too narrow, by our tests.", "With spin–orbit coupling a gap in r²SCAN+rVV10 is usually too narrow, so it needn't be nearer the real one than the gap without."], "structure": {"cell": {"a": 16.737, "b": 8.449, "c": 7.424, "beta": 107.08}, "sites": [["Mg", "2a", 0, 0, 0], ["Mg", "4h", 0, 0.26, 0.5], ["In", "4i", 0.2552, 0, 0.8345], ["I", "4i", 0.1026, 0, 0.3994], ["I", "4i", 0.3895, 0, 0.562], ["I", "8j", 0.1002, 0.2428, 0.8966]], "relaxed_in": "r²SCAN+rVV10", "starting_structure": "a calculated one from the Alexandria database"}, "values": {"sites": {"Mg1": {"Vzz_1e21_V_per_m2": 0.55, "asymmetry": 0.06, "isotope": "25Mg", "quadrupole_coupling_size_MHz": 2.64, "highest_NQR_line_MHz": 0.79}, "Mg2": {"Vzz_1e21_V_per_m2": 0.051, "asymmetry": 0.66, "isotope": "25Mg", "quadrupole_coupling_size_MHz": 0.248, "highest_NQR_line_MHz": 0.069}, "In": {"Vzz_1e21_V_per_m2": -3.55, "asymmetry": 0.33, "isotope": "115In", "quadrupole_coupling_size_MHz": 66.3, "highest_NQR_line_MHz": 10.9}, "I1": {"Vzz_1e21_V_per_m2": 5.85, "asymmetry": 0.69, "Vzz_axis": "towards a neighbouring Mg", "isotope": "127I", "quadrupole_coupling_size_MHz": 97.3, "highest_NQR_line_MHz": 27.1}, "I2": {"Vzz_1e21_V_per_m2": -24.5, "asymmetry": 0.11, "Vzz_axis": "at 87° to its shortest bond (to Mg)", "isotope": "127I", "quadrupole_coupling_size_MHz": 408, "highest_NQR_line_MHz": 122}, "I3": {"Vzz_1e21_V_per_m2": -15.8, "asymmetry": 0.27, "Vzz_axis": "at 86° to its shortest bond (to Mg)", "isotope": "127I", "quadrupole_coupling_size_MHz": 262, "highest_NQR_line_MHz": 77.5}}}, "ground_state": {"method": "r²SCAN+rVV10", "program": "dft", "energy_above_hull_meV_per_atom": 65, "magnetic_order": "none"}, "notes_on_the_results": {"notes": ["By Löwdin's projections, I1's p orbital along the axis of Vzz holds 1.83 electrons, and the two across it 1.88 each on average; I2's p orbital along the axis of Vzz holds 1.95 electrons, and the two across it 1.82 each on average; I3's p orbital along the axis of Vzz holds 1.86 electrons, and the two across it 1.82 each on average. These counts move charge from anions to cations, so they compare only between sites with like neighbours, and to about 0.03 electron. In our tests an imbalance of under 0.2 electron followed the gradient poorly."]}, "run_times": {"this_property": ["r²SCAN+rVV10 single point with electric field gradients (13 atoms, 80 k-points): 12 s on 16 vCPUs (Intel Xeon).", "r²SCAN+rVV10 single point (13 atoms, 80 k-points): 27 s on 16 vCPUs (Intel Xeon).", "Together these used 10 vCPU-minutes."]}}